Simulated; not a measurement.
{"material": "SrAg2", "space_group": "Imma (74)", "method": "Plane-wave PAW DFT in our DFT code, on a perfect, fully ordered crystal, which may really be disordered, or stable only at another pressure or temperature. The main method, r²SCAN, relaxed it at 0 K within its space group, and searched its primitive cell for a lower electronic or magnetic state. Its Fermi surface is in r²SCAN, PBEsol, LAK (the meta-GGA of Lebeda, Aschebrock and Kümmel), HSE06 and r²SCAN with spin–orbit coupling, all from that structure and any moments, with no further search. Spin–orbit coupling is left out unless it's named. The interpolated bands were cut into sheets at a row of energies, for a thermal mean at 295 K, and Chambers's formula was summed over the electrons' semiclassical orbits on them, without magnetic breakdown. Except in any section on phonons, the scattering isn't calculated. Every state is assumed to have either the same mean free path λ or the same relaxation time, whose size then cancels from the weak-field Hall coefficient. In r²SCAN, PBEsol, LAK, HSE06 and r²SCAN with spin–orbit coupling the sheets are the program's coarser ones, since the run with the usual ones failed. The Hall tensors for assumed scattering in r²SCAN, PBEsol, LAK, HSE06 and r²SCAN with spin–orbit coupling, at 295 K, and any bands' parts of them, come instead from further runs, in which our own code summed the weak-field limit of Chambers's formula over the sheets' triangles, with no orbits. Those sheets were cut at the usual accuracy, though in PBEsol, LAK, HSE06 and r²SCAN with spin–orbit coupling without the program's optional refinement.", "definitions": "The Hall tensor R is that of E = (R B) × J, and is negative for electrons. Its mean is a third of its trace. The Hall density is 1/|eR|, from that mean, and counts the carriers only for a single round pocket. ρλ is the resistivity times an equal path, and its mean is that of the mean conductivity. The Hall mobility is the size of the mean R over the mean resistivity, so in an anisotropic metal it mixes directions. It's left out where the anisotropy is extreme, or puts it above the mobility for every choice of axes. The ballistic conductance is per area of the named plane. x lies along a, y in the plane of a and b, and z at right angles to both.", "tests": "Our tests, as shares of a Hall tensor's largest component (or of 0.5e-10 m³/C, if that is more), for assumed scattering: in the main method, finer meshes and sheets moved about 4,000 metals' tensors at 0 K by a median 0.3%, about one in 100 by over 10%, and the worst by 56%. Our own sum over the triangles stands in for the orbits where the usual sheets failed, where ρλ differs over tenfold between directions, or where the tensors at 0 and 295 K lie very far apart. In PBEsol, VASP with BoltzTraP2 repeated 131 cells of up to 8 atoms within a median 2.5% for equal paths and 5% for equal times, though a tenth were over about 20% off, and the worst 73%. The finer settings moved the mean transverse magnetoresistance at 100 T nm by a median 0.3% of itself and up to 20%, where it's over 0.001%. HSE06's k-mesh is twice as coarse as the others', and neither it nor the phonons' meshes were tested.", "lab_check": "Our Hall coefficients missed their lab check, which was fixed beforehand for equal paths. In 15 nonmagnetic compounds at room temperature, two of them silicides and none an aluminide, the main method's differed from the measured ones by a median 59%, with one sign wrong, and 5 of 14 elements' signs were wrong too. For equal times the compounds' differed by 57%, with no sign wrong. With the phonons' own scattering they differed by 39%, with no sign wrong, in the 14 that gave a value. Most of the measurements are of films or were read off figures, and three doubtful ones were left out. Other studies of three of our worst misses, which we looked for only afterwards, differ from those used by up to tenfold and lie nearer to ours, so these figures may overstate our errors up to twofold.", "series": ["The Ag–Sr system: Hall coefficients", "Crystals in Imma with 4 Ag and 2 X in the primitive cell: Hall coefficients", "Crystals in Imma with 2 Sr and 4 X in the primitive cell: Hall coefficients"], "with_the_phonons'_scattering": "Its phonons weren't calculated, so its stability is unchecked too.", "Hall_coefficient_at_295_K_for_assumed_scattering_1e-10_m3_C": {"r²SCAN": {"equal_mean_free_paths": {"field along a": -4.84, "field along b": -3.21, "field along c": -2.35, "mean": -3.47}, "equal_relaxation_times": {"field along a": -4.46, "field along b": -2.88, "field along c": -1.81, "mean": -3.05}}, "PBEsol": {"equal_mean_free_paths": {"field along a": -5.11, "field along b": -3.15, "field along c": -2.1, "mean": -3.45}, "equal_relaxation_times": {"field along a": -4.67, "field along b": -2.9, "field along c": -1.74, "mean": -3.1}}, "LAK": {"equal_mean_free_paths": {"field along a": -4.63, "field along b": -4.1, "field along c": -2.33, "mean": -3.69}, "equal_relaxation_times": {"field along a": -4.38, "field along b": -3.73, "field along c": -1.9, "mean": -3.34}}, "HSE06": {"equal_mean_free_paths": {"field along a": -5.25, "field along b": -2.99, "field along c": -2.22, "mean": -3.48}, "equal_relaxation_times": {"field along a": -4.71, "field along b": -2.68, "field along c": -1.68, "mean": -3.02}}, "r²SCAN with spin–orbit coupling": {"equal_mean_free_paths": {"field along a": -4.91, "field along b": -3.21, "field along c": -2.36, "mean": -3.49}, "equal_relaxation_times": {"field along a": -4.57, "field along b": -2.74, "field along c": -1.78, "mean": -3.03}}}, "its_mean_for_equal_paths": {"sign": "All 5 methods with a value have it negative, though they share that assumption.", "range_across_methods_1e-10_m3_C": 0.24, "as_percent_of_their_mean_size": 6.8}, "from_that_mean": {"r²SCAN": {"sign": "as of electrons", "Hall_density_1e22_per_cm3": 1.8, "Hall_density_per_atom": 0.46, "Hall_mobility_for_each_nm_of_path_cm2_V_s": 1.86}, "PBEsol": {"sign": "as of electrons", "Hall_density_1e22_per_cm3": 1.81, "Hall_density_per_atom": 0.461, "Hall_mobility_for_each_nm_of_path_cm2_V_s": 1.89}, "LAK": {"sign": "as of electrons", "Hall_density_1e22_per_cm3": 1.69, "Hall_density_per_atom": 0.432, "Hall_mobility_for_each_nm_of_path_cm2_V_s": 1.96}, "HSE06": {"sign": "as of electrons", "Hall_density_1e22_per_cm3": 1.79, "Hall_density_per_atom": 0.457, "Hall_mobility_for_each_nm_of_path_cm2_V_s": 1.93}, "r²SCAN with spin–orbit coupling": {"sign": "as of electrons", "Hall_density_1e22_per_cm3": 1.79, "Hall_density_per_atom": 0.457, "Hall_mobility_for_each_nm_of_path_cm2_V_s": 1.86}}, "by_band_in_r²SCAN_for_equal_paths": {"about": "The bands near the Fermi level, upwards in energy, but for those with next to no part. Two that a screw axis sticks together on a face of the zone count as one.", "bands": [{"percent_of_the_conductivity": 41.6, "part_of_the_mean_Hall_coefficient_1e-10_m3_C": 2.84}, {"percent_of_the_conductivity": 55.5, "part_of_the_mean_Hall_coefficient_1e-10_m3_C": -5.36}, {"percent_of_the_conductivity": 3.0, "part_of_the_mean_Hall_coefficient_1e-10_m3_C": -0.948}]}, "magnetoresistance": {"about": "The rise of the resistivity in a field, in % and to no finer than 0.001, for equal paths. It depends only on the field times the path. A mean is over fields and currents along x, y and z. These values have no lab check.", "transverse_mean": {"r²SCAN": {"100 T nm": 2.2, "1000 T nm": 51.0}, "PBEsol": {"100 T nm": 2.2, "1000 T nm": 51.0}, "LAK": {"100 T nm": 2.1, "1000 T nm": 51.0}, "HSE06": {"100 T nm": 2.2, "1000 T nm": 51.0}, "r²SCAN with spin–orbit coupling": {"100 T nm": 2.1, "1000 T nm": 51.0}}, "longitudinal_mean": {"r²SCAN": {"100 T nm": 1.2, "1000 T nm": 18.0}, "PBEsol": {"100 T nm": 1.2, "1000 T nm": 18.0}, "LAK": {"100 T nm": 1.2, "1000 T nm": 17.0}, "HSE06": {"100 T nm": 1.3, "1000 T nm": 18.0}, "r²SCAN with spin–orbit coupling": {"100 T nm": 1.0, "1000 T nm": 17.0}}, "in_r²SCAN_at_100_T_nm": {"field along x": {"current along x": 0.8, "current along y": 1.6, "current along z": 2.0}, "field along y": {"current along x": 2.1, "current along y": 1.5, "current along z": 2.9}, "field along z": {"current along x": 2.3, "current along y": 2.1, "current along z": 1.2}}}, "Fermi_surface": {"r²SCAN": {"rho_lambda_1e-16_ohm_m2": {"along a": 15.7, "along b": 23.0, "along c": 18.5, "mean": 18.6}, "mean_speed_1e5_m_s": 7.86, "ballistic_conductance_1e15_S_m2": {"(001)": 0.399, "(100)": 0.428, "(010)": 0.338, "(110)": 0.435, "(101)": 0.429, "(011)": 0.373, "(111)": 0.425}}, "PBEsol": {"rho_lambda_1e-16_ohm_m2": {"along a": 15.5, "along b": 22.5, "along c": 18.0, "mean": 18.2}, "mean_speed_1e5_m_s": 7.56, "ballistic_conductance_1e15_S_m2": {"(001)": 0.408, "(100)": 0.435, "(010)": 0.347, "(110)": 0.442, "(101)": 0.437, "(011)": 0.382, "(111)": 0.433}}, "LAK": {"rho_lambda_1e-16_ohm_m2": {"along a": 15.8, "along b": 22.8, "along c": 19.1, "mean": 18.8}, "mean_speed_1e5_m_s": 7.8, "ballistic_conductance_1e15_S_m2": {"(001)": 0.389, "(100)": 0.424, "(010)": 0.338, "(110)": 0.432, "(101)": 0.423, "(011)": 0.369, "(111)": 0.421}}, "HSE06": {"rho_lambda_1e-16_ohm_m2": {"along a": 15.3, "along b": 22.1, "along c": 18.1, "mean": 18.1}, "mean_speed_1e5_m_s": 8.75, "ballistic_conductance_1e15_S_m2": {"(001)": 0.41, "(100)": 0.439, "(010)": 0.352, "(110)": 0.448, "(101)": 0.442, "(011)": 0.385, "(111)": 0.438}}, "r²SCAN with spin–orbit coupling": {"rho_lambda_1e-16_ohm_m2": {"along a": 15.7, "along b": 23.1, "along c": 18.7, "mean": 18.7}, "mean_speed_1e5_m_s": 7.81, "ballistic_conductance_1e15_S_m2": {"(001)": 0.395, "(100)": 0.427, "(010)": 0.336, "(110)": 0.433, "(101)": 0.427, "(011)": 0.37, "(111)": 0.423}}}, "at_0_K": {"Hall_coefficient_1e-10_m3_C": {"r²SCAN": {"equal_mean_free_paths": {"field along a": -4.02, "field along b": -3.33, "field along c": -2.32, "mean": -3.22}, "equal_relaxation_times": {"field along a": -4.26, "field along b": -3.09, "field along c": -1.83, "mean": -3.06}}}, "largest_change_of_a_component_with_finer_meshes_and_sheets_in_r²SCAN": {"equal_mean_free_paths": {"1e-10_m3_C": 0.006, "percent_of_the_largest_component": 0.1}, "equal_relaxation_times": {"1e-10_m3_C": 0.009, "percent_of_the_largest_component": 0.2}}}, "copper_calculated_likewise": {"Hall_coefficient_at_295_K_1e-10_m3_C": {"with_the_phonons'_scattering": {"r²SCAN": -0.399, "PBEsol": -0.389, "RPBE": -0.477}, "equal_mean_free_paths": {"r²SCAN": -0.357, "PBEsol": -0.358, "LAK": -0.35, "HSE06": -0.375}, "equal_relaxation_times": {"r²SCAN": -0.452, "PBEsol": -0.453, "LAK": -0.444, "HSE06": -0.472}}, "transverse_magnetoresistance_at_100_T_nm_percent": {"r²SCAN": 0.027, "PBEsol": 0.027, "LAK": 0.027, "HSE06": 0.028}}, "structure_in_r²SCAN": {"conventional_cell": {"lengths_A": [4.8154, 7.7102, 8.2522], "angles_deg": [90.0, 90.0, 90.0]}, "primitive_vectors_A": [[-2.4077, 3.8551, 4.1261], [2.4077, -3.8551, 4.1261], [2.4077, 3.8551, -4.1261]], "fractional_sites": [["Sr", 0.2945, 0.0445, 0.25], ["Sr", 0.7055, 0.9555, 0.75], ["Ag", 0.7183, 0.6631, 0.0553], ["Ag", 0.1078, 0.6631, 0.4447], ["Ag", 0.8922, 0.3369, 0.5553], ["Ag", 0.2817, 0.3369, 0.9447]]}, "run_times": ["r²SCAN relaxation of the crystal, with a search for lower electronic states, in our DFT code (6 atoms): 787 s on 32 vCPUs (Intel Xeon).", "r²SCAN Fermi sheets at 295 K, with their orbits in a magnetic field, in our DFT code, in which at least one calculation stopped for want of memory: 79 s on 16 vCPUs (AMD EPYC).", "r²SCAN Fermi sheets at 295 K, with their orbits in a magnetic field, in our DFT code (6 atoms): 171 s on 16 vCPUs (Intel Xeon).", "r²SCAN Fermi sheets at 0 K, with their orbits in a magnetic field, in our DFT code, 2 runs (6 atoms): 46 to 73 s each on 16 vCPUs (AMD EPYC, Intel Xeon).", "PBEsol Fermi sheets at 295 K, with their orbits in a magnetic field, in our DFT code, in which at least one calculation stopped for want of memory: 71 s on 16 vCPUs (Intel Xeon).", "PBEsol Fermi sheets at 295 K, with their orbits in a magnetic field, in our DFT code (6 atoms): 52 s on 16 vCPUs (Intel Xeon).", "LAK Fermi sheets at 295 K, with their orbits in a magnetic field, in our DFT code, in which at least one calculation stopped for want of memory: 255 s on 16 vCPUs (Intel Xeon).", "LAK Fermi sheets at 295 K, with their orbits in a magnetic field, in our DFT code (6 atoms): 54 s on 16 vCPUs (Intel Xeon).", "HSE06 Fermi sheets at 295 K, with their orbits in a magnetic field, in our DFT code, in which at least one calculation stopped for want of memory: 381 s on 16 vCPUs (Intel Xeon).", "HSE06 Fermi sheets at 295 K, with their orbits in a magnetic field, in our DFT code (6 atoms): 50 s on 16 vCPUs (Intel Xeon).", "r²SCAN with spin–orbit coupling Fermi sheets at 295 K, with their orbits in a magnetic field, in our DFT code, in which at least one calculation stopped for want of memory: 144 s on 16 vCPUs (AMD EPYC).", "r²SCAN with spin–orbit coupling Fermi sheets at 295 K, with their orbits in a magnetic field, in our DFT code (6 atoms): 75 s on 16 vCPUs (AMD EPYC).", "r²SCAN Fermi sheets at 295 K, for the sum over their triangles, in our DFT code (6 atoms): 181 s on 16 vCPUs (AMD EPYC 9755).", "PBEsol Fermi sheets at 295 K, for the sum over their triangles, in our DFT code (6 atoms): 28 s on 16 vCPUs (AMD EPYC).", "LAK Fermi sheets at 295 K, for the sum over their triangles, in our DFT code (6 atoms): 37 s on 16 vCPUs (AMD EPYC).", "HSE06 Fermi sheets at 295 K, for the sum over their triangles, in our DFT code (6 atoms): 86 s on 16 vCPUs (AMD EPYC).", "r²SCAN with spin–orbit coupling Fermi sheets at 295 K, for the sum over their triangles, in our DFT code (6 atoms): 184 s on 16 vCPUs (Intel Xeon)."]}